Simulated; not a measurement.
{"formula": "Bi3FeMo2O12", "space_group": "C2/c", "property": "relaxed structure and ground state", "method": {"name": "PBEsol", "program": "dft", "in_general": "The crystal is relaxed with density functional theory in a plane-wave PAW code, using PBEsol, a GGA functional, with spin. DFT starts from a learned potential's guess (PET-MAD or PET-OMat) where that lies near the starting structure, and from the starting structure too where the guess goes far. A few collinear magnetic orders are tried wherever a moment survives, and the relaxation keeps the starting symmetry unless such an order lowers it. All this is at 0 K, for perfectly ordered crystals, without zero-point energy, spin–orbit coupling, a Hubbard U or long-range dispersion forces."}, "caution": "Some of these results are doubtful; see the notes after them.", "structure": {"cell": {"a": 16.843, "b": 11.582, "c": 5.268, "beta": 107.83}, "sites": [["Bi", "4e", 0, 0.1494, 0.25], ["Bi", "8f", 0.1517, 0.3865, 0.4076], ["Fe", "4e", 0, 0.6225, 0.25], ["Mo", "8f", 0.168, 0.1272, 0.9211], ["O", "8f", 0.0501, 0.2934, 0.5306], ["O", "8f", 0.088, 0.4563, 0.0007], ["O", "8f", 0.0903, 0.0451, 0.6907], ["O", "8f", 0.1155, 0.2079, 0.1176], ["O", "8f", 0.218, 0.2123, 0.7386], ["O", "8f", 0.2462, 0.0402, 0.1427]], "relaxed_in": "PBEsol", "starting_structure": "a calculated one from the Materials Project", "before_relaxation": {"space_group": "C2/c", "cell": {"a": 17.137, "b": 11.834, "c": 5.348, "beta": 107.61}, "sites": [["Bi", "4e", 0, 0.1559, 0.25], ["Bi", "8f", 0.1519, 0.3876, 0.41], ["Fe", "4e", 0, 0.6181, 0.25], ["Mo", "8f", 0.1681, 0.1284, 0.9244], ["O", "8f", 0.0498, 0.2967, 0.5293], ["O", "8f", 0.0879, 0.4585, 0.0076], ["O", "8f", 0.0904, 0.0475, 0.6969], ["O", "8f", 0.1158, 0.2095, 0.1231], ["O", "8f", 0.2167, 0.2124, 0.737], ["O", "8f", 0.247, 0.0416, 0.1417]]}}, "values": {"volume_Å3_per_atom": 13.59, "density_g_per_cm3": 7.24, "formation_energy_eV_per_atom": -1.649, "band_gap_eV": 1.29, "magnetic_order": "antiferromagnetic", "net_spin_moment_μB_per_formula_unit": 0.0, "largest_atomic_spin_moment_μB": 3.53}, "notes_on_the_results": {"notes": ["Relaxed Bi₃FeMo₂O₁₂: space group C2/c, 36 atoms in the primitive cell, 13.59 Å³ per atom, 7.24 g/cm³", "Neighbours: Bi1 has 8 O (4 at 2.22 to 2.36 and 4 at 2.65 to 2.79 Å). Bi2 has 8 O at 2.23 to 2.78 Å. Fe has 4 O (2 at 1.89 and 2 at 1.90 Å) [FeO₄ tetrahedron, angles 103 to 122°]. Mo has 4 O at 1.76 to 1.81 Å [MoO₄ tetrahedron, angles 106 to 115°]. O1 and O2 have 1 Fe at 1.89 to 1.90 Å and 2 Bi at 2.22 to 2.28 Å. O3, O5 and O6 have 1 Mo at 1.76 to 1.78 Å and 2 Bi at 2.54 to 2.79 Å. O4 has 1 Mo at 1.81 Å and 2 Bi at 2.36 and 2.53 Å. The shortest Bi–Fe distance is 3.55 Å, Bi–Bi 3.67 Å, Bi–Mo 3.75 Å, Fe–Fe 3.87 Å, Mo–Mo 3.87 Å and Fe–Mo 3.96 Å.", "Formation energy: −1.649 eV per atom, from rhombohedral Bi (space group R-3m), hcp Fe (space group P6_3/mmc, antiferromagnetic in PBEsol, unlike the real metal; PBEsol puts this form 37 meV per atom lower than bcc Fe), bcc Mo (space group Im-3m) and O₂ molecules.", "Magnetism: antiferromagnetic, with no net moment. Spins are opposed in half of the Fe–Fe pairs at 3.87 Å and in all at 5.27 Å. The spins form (1 1 −1) layers 1.2 to 3.6 Å apart, two up and two down. The moments within atomic spheres, whose radii are about 0.4 of each atom's shortest bond and so grow with it, are Fe ±3.53, O1 ±0.14, O2 ±0.15 μB.", "This is the lowest state found from ten collinear starts. On the structure relaxed from parallel spins, rougher runs with fewer k-points give the states these energies in meV per Fe, by the share of Fe–Fe pairs that are opposed: this order (half at 3.87 Å and none at 8.54 Å), −15.2; half at 3.87 Å and half at 8.54 Å, −15.1; half at 3.87 Å and all at 8.54 Å, −15.0; all at 3.87 Å and all at 8.54 Å, −7.5; parallel, 0. With the full k-points, and relaxed only where that promised a gain, this state lies 15.1 meV per Fe below parallel spins. Relaxing this order promised next to no gain, so its structure is the one to which the parallel start relaxed. The list leaves out further states, from −7.4 up.", "Band gap (PBEsol): 1.29 eV. Whether it is direct is left open, since the calculated cell, of 72 atoms, is nearly 6 copies of a smaller one, whose bands it folds together. Spin–orbit coupling, which is left out, may narrow or close this gap. In our tests on 266 insulators with bismuth, pooled over methods from PBE and r²SCAN to hybrids and G₀W₀, it took 0.45 eV off the gap in the median, and up to 1.7."], "on_the_method": {"caveats": ["Whether it is direct is left open, since the calculated cell, of 72 atoms, is nearly 6 copies of a smaller one, whose bands it folds together. Spin–orbit coupling, which is left out, may narrow or close this gap. In our tests on 266 insulators with bismuth, pooled over methods from PBE and r²SCAN to hybrids and G₀W₀, it took 0.45 eV off the gap in the median, and up to 1.7."]}}, "run_times": {"this_calculation": ["The learned potential PET-OMat, first guess at the structure, which DFT may not use (36 atoms): 9 s on 4 vCPUs (Intel Xeon).", "PBEsol single point, 11 runs (spin-polarised): from 11 s (72 atoms, 6 k-points, light settings) to 80 s (72 atoms, 48 k-points) on 16 vCPUs, summing to 4.8 min.", "PBEsol single point, 5 runs (36 atoms, light settings): from 9 s (12 k-points) to 26 s (18 k-points, spin-polarised) on 4 vCPUs (AMD EPYC), summing to 80 s.", "PBEsol relaxation (36 atoms, 24 k-points, spin-polarised, 7 steps): 19 s on 16 vCPUs (AMD EPYC).", "PBEsol single point with band energies, 2 runs (72 atoms, 48 k-points, spin-polarised): 2.0 min (bands at 36 k-points) and 2.5 min (bands at 44 k-points) on 16 vCPUs (AMD EPYC).", "Together these used 2.7 vCPU-hours."]}}